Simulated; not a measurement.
{"formula": "HfTcSn", "space_group": "I4/mmm", "property": "Mössbauer parameters", "of": {"nucleus": "119Sn"}, "method": {"name": "r²SCAN", "program": "dft", "known_error": "In our tests its isomer shifts missed 27 measured ones by 0.12 mm/s on average, and its splittings were typically a quarter off, and too large for tin(II)."}, "notes": ["The parameters are for atoms at rest. Velocities are for the γ ray of 23.87 keV. The splitting has the sign of eQVzz, for the excited level's tabulated quadrupole moment Q of −132 mb (Stone, IAEA, INDC(NDS)-0833, 2021).", "The isomer shift is against CaSnO₃ or SnO₂, from the density at the nucleus by a straight line that is fitted to the measured shifts of 27 sites. How well it ranks similar crystals hasn't been tested.", "Spin–orbit coupling is left out, which can move the gradients at and beside Hf and Sn. In our tests it moved some heavy elements' by next to nothing, and Bi's in Bi₂Se₃ by over half."], "values": {"sites": {"Sn": {"isomer_shift_mm_per_s": 1.64, "quadrupole_splitting_mm_per_s": 0.39, "Vzz_1e21_V_per_m2": -4.65, "asymmetry": 0, "Vzz_axis": "along c (towards a neighbouring Hf)"}}}, "structure": {"cell": {"a": 4.336, "c": 13.133}, "sites": [["Hf", "4e", 0, 0, 0.1288], ["Tc", "4c", 0, 0.5, 0], ["Sn", "4e", 0, 0, 0.3645]], "relaxed_in": "r²SCAN", "starting_structure": "a guess, made by putting other elements into another crystal's structure, and relaxing or resizing it with learned potentials"}, "ground_state": {"method": "r²SCAN", "program": "dft", "energy_above_hull_meV_per_atom": 0, "magnetic_order": "none"}, "notes_on_the_results": {"notes": ["By Löwdin's projections, Sn's valence shell holds 1.37 s and 3.10 p electrons, of which the p orbital along the axis of Vzz holds 1.07 electrons, and the two across it 1.01 each on average. These counts move charge from anions to cations, so they compare only between sites with like neighbours, and to about 0.03 electron. In our tests an imbalance of under 0.2 electron followed the gradient poorly. In a few test crystals an s electron was worth about +3.6 mm/s of shift, and a p electron −0.4."]}, "run_times": {"this_property": ["r²SCAN single point with electric field gradients (6 atoms, 3,200 k-points): 9 s on 16 vCPUs (AMD EPYC).", "r²SCAN single point with electric field gradients (6 atoms, 1,728 k-points): 39 s on 4 vCPUs (Intel Xeon).", "r²SCAN single point (6 atoms, 800 k-points): 22 s on 4 vCPUs (Intel Xeon).", "Together these used 6.5 vCPU-minutes."]}}